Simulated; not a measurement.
{"formula": "PrHg", "space_group": "Pm-3m", "property": "relaxed structure and formation energy", "method": {"name": "r²SCAN", "program": "our DFT code", "known_error": "On compounds of trivalent lanthanides with 4f in the core in our tests, it missed measured volumes by 1.5% and five formation enthalpies by 0.1 eV per atom on average. Its competing phases and elements may have used one too. Put on one zero, their energies agreed within 0.13 meV per atom in nine of ten, but about one magnetic run in fifty ended in another state."}, "notes": ["A learned potential took the relaxation's first steps, and DFT finished it. No distortion of lower symmetry was looked for, except any that an order of spins or orbitals brings, so the crystal may be unstable against one.", "The values with spin–orbit coupling rest on a further run, with no atom moved and the spins started along c. All the others leave it out. In our tests on six compounds, our DFT code and VASP differed by 0.01 eV per atom on average in the coupling's effect on the formation energy. The coupling's change in the states at the Fermi level is from a coarse mesh of k-points, which in our tests left it up to 0.06 per eV per atom off.", "The hull is built from a list of measured and predicted phases of these elements, in the same method. Most of those were relaxed by a learned potential and then loosely by DFT, which in a few left the potential's cell as it was.", "The states at the Fermi level are averaged over about 0.1 eV.", "The formation energy is relative to double hcp Pr and solid Hg.", "Pr is calculated as trivalent, with its 4f electrons held in the core, so their moment and levels are left out. Its PAW file is pslibrary's, regenerated with an added f projector that was set by agreement with VASP.", "Holding 4f in the core leaves false steps in formation energy from one lanthanide to the next. The energy above the hull mostly cancels these steps. A frozen 4f shell overstates the lanthanides' contraction. In our r²SCAN tests against measured cells, insulators' volumes were typically 2% too large with Pr or Nd and 1 to 2% too small with Dy to Tm, against 0.5% too large with Y, La or Lu.", "Its values with spin–orbit coupling are our DFT code's without it, plus the changes that VASP finds in r²SCAN, since our DFT code can't add it with our PAW files that hold 4f electrons in the core.", "r²SCAN can give a metal moments that are too large, or that the real one lacks, and can choose the wrong order."], "caution": "Some of these results are doubtful; see the notes after them.", "values": {"formation_energy_eV_per_atom": -0.563, "energy_above_hull_meV_per_atom": 0, "band_gap_eV": 0.0, "states_at_fermi_level_per_eV_per_atom": 1.01, "unenhanced_sommerfeld_coefficient_mJ_per_K2_per_mol_of_atoms": 2.38, "density_g_per_cm3": 9.99, "volume_Å3_per_atom": 28.37, "magnetic_order_without_4f_moments": "ferromagnetic", "kind_of_order_is_decided_in_this_method": true, "net_moment_without_4f_moments_μB_per_formula_unit": 0.48, "formation_energy_with_spin_orbit_eV_per_atom": -0.588, "band_gap_with_spin_orbit_eV": 0.0, "states_at_fermi_level_with_spin_orbit_per_eV_per_atom": 1.0, "dimensions_of_bonding": 3, "is_polar": false, "nearest_neighbours_Å": {"Pr–Hg": 3.33}, "neighbours": {"Pr": "8 Hg at 3.33 Å and 6 Pr at 3.84 Å", "Hg": "8 Pr at 3.33 Å [cube]"}, "shortest_distances_of_other_pairs_Å": {"Hg–Hg": 3.84}, "lowest_mixture_of_other_formulas": [{"formula": "Pr3Hg4", "space_group": "R-3", "share_of_atoms": 0.583, "formation_energy_eV_per_atom": -0.573, "structure_is_from": "OQMD"}, {"formula": "Pr3Hg2", "space_group": "P4/mbm", "share_of_atoms": 0.417, "formation_energy_eV_per_atom": -0.447, "structure_is_from": "OQMD"}], "energy_above_that_mixture_meV_per_atom": -43}, "measured": ["Measured at an unlisted temperature: a = 3.799 Å (Atti della Accademia Nazionale dei Lincei, Classe di Scienze Fisiche, Matematiche e Naturali, Rendiconti, Serie 8 10, 48, 1951; COD 1523854). The relaxed volume is 3.5% larger.", "Measured: volume 27.41 Å³/atom (diffraction)."], "structure": {"cell": {"a": 3.843}, "sites": [["Pr", "1a", 0, 0, 0], ["Hg", "1b", 0.5, 0.5, 0.5]], "relaxed_in": "r²SCAN", "before_relaxation": {"source": "a measured one from the Crystallography Open Database", "space_group": "Pm-3m", "cell": {"a": 3.799}, "sites": [["Pr", "1a", 0, 0, 0], ["Hg", "1b", 0.5, 0.5, 0.5]]}}, "notes_on_the_results": {"notes": ["Its only moments lie outside the 4f shells of Pr. The real crystal's order would be set by the 4f moments, which are left out.", "No other structure of this formula was found to lie lower.", "The relaxed crystal is itself among the listed phases, one from the Materials Project, and the Materials Project or the COD lists a sample in its space group."]}, "run_times": {"relaxation_and_ground_state": ["Our DFT code, r²SCAN single point, 9 runs: from 5 s (2 atoms, 256 k-points, spin-polarised) to 17 s (8 atoms, 432 k-points, spin-polarised, light settings) on 4 vCPUs, summing to 79 s.", "Our DFT code, r²SCAN single point (8 atoms, 864 k-points, spin-polarised): 13 s on 16 vCPUs (AMD EPYC).", "Our DFT code, r²SCAN relaxation, 3 runs (2 atoms): from 9 s (1,458 k-points, spin-polarised, 3 steps) to 20 s (3,456 k-points, spin-polarised, 4 steps) on 4 vCPUs, summing to 43 s.", "Our DFT code, r²SCAN relaxation (8 atoms, 864 k-points, spin-polarised, 4 steps): 20 s on 16 vCPUs (AMD EPYC).", "Our DFT code, r²SCAN single point with band energies (2 atoms, 3,456 k-points, bands at 140 k-points, spin-polarised): 13 s on 4 vCPUs (AMD EPYC)."]}}